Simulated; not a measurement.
{"step": "IrF6* → IrF5* + F*", "covered_by": "Ir*, 16 in the cell, or 15.6 a nm²", "face": "IrAl(110)", "about": "Part of a network of reactions for the thermal atomic layer deposition of IrAl on itself. The slab was cut from the crystal at rev-vdW-DF2's lattice (a = 3.006 Å), and is 6.5 Å thick, with its lowest 50% of atoms held and Al and Ir outermost. In rev-vdW-DF2 it had the lowest surface energy, by only 1 to 3%, of 8 endings of 5 low-index faces that aren't polar, each in its smallest cell, at chemical potentials midway between those of the film's equilibria with its two neighbouring solids. In rev-vdW-DF2's tests of this slab with Cl, CO and an adatom, a finer k-mesh than the energies' moved an energy of adsorption by up to 0.04 eV (2.2%), a wider cell (where the site was the same) by 0.02 eV (1.0%), and more held layers by 0.08 eV (4.1%), where the percentages are of those energies' mean size.", "method": "Plane-wave PAW DFT in our DFT code. rev-vdW-DF2 made the structures and vibrations, from starts that learned potentials proposed, and r²SCAN+rVV10, optB88-vdW and RPBE are single points on those structures. optB88-vdW is close kin to rev-vdW-DF2, so their agreement shows little. RPBE has no dispersion, so it binds large fragments too weakly, to the slab and to each other. A star marks what is adsorbed. Energies are electronic, with no zero-point energy unless they say so. PET-MAD ran with D3 dispersion. The slab is Al32Ir32, with its lowest 32 atoms held, in a cell of 1.02 nm² by 27.5 Å, with a dipole correction. Its k-mesh is 2×2 shifted for structures and 3×3 for energies, which are extrapolated from a Gaussian smearing of 0.2 eV. Each energy had a search for lower electronic states. rev-vdW-DF2's also tested for a magnet, and the other methods have spin only where it found one. In a bond or a structure the slab's atoms are marked (s) and the layer's (l), and z is from the slab's highest atom under the layer alone. Atoms count as bonded within 1.22 times the sum of their covalent radii plus 0.1 Å, and hollows of different stacking aren't told apart. Wavenumbers are with the slab held still, so by the reduced mass the stretch of a bond to one of its atoms is too low, by up to about half where that atom is much the lighter. The layer is held still too, so the stretch of a heavy atom's bond to one of its light atoms can be several times too low. The layer serves as the surface. Its atoms stay near their places in the lowest arrangement found in which all touch the slab, and none of the slab's moves by over about 1.8 Å. Each energy is taken against that layer alone. Whatever the equation names is added to the whole layer. Whether such a layer would form, or last at a process's temperature, isn't tested here. Each reactant and product is at its lowest found, in a cell of its own with the whole layer. But IrF6* was sought by landing the free molecule, so a lower form may lie behind a barrier. A path may pass through such a form, and the values still count from the given one.", "the_layer_alone_in_rev-vdW-DF2": {"copies_by_their_bonds": {"Ir to 1 Al and 2 Ir": 4, "Ir to 2 Al and 2 Ir": 4, "Ir to 2 Al and 1 Ir": 4, "Ir to 1 Al and 1 Ir": 4}, "contacts_of_bonding_length_between_copies": {"Ir–Ir": 44}}, "search": "The learned potential PET-MAD began 18 scans and 40 guesses with the bonds half made, and refined the lowest. DFT tried 3 of its lowest paths, and a lower one may exist. Moves between sites are taken to be faster than the step.", "known_errors": ["Against 15 barriers of small molecules on Ru, Rh, Ir and NiAl, derived from measurements (three are those of functionals that match molecular beams, one of them RPBE), the mean absolute error was 0.41 eV (46% of the mean size) in rev-vdW-DF2, 0.50 (55%) in r²SCAN+rVV10, 0.35 (39%) in optB88-vdW and 0.16 (18%) in RPBE. On average rev-vdW-DF2 put the 7 from the gas 0.56 eV (77%) too low, the 5 splittings on the surface 0.29 eV (31%) too low and the 3 recombinations 0.28 eV (22%) too high. In rev-vdW-DF2, 29 differences between them of over 0.2 eV (0.87 on average) were 58% off, and 86% had the right sign. So rev-vdW-DF2 missed our pass mark (0.2 eV and 25%, with differences under 50% off and 85% right in sign). RPBE met it. Trends between faces are barely tested. No measured case had a halogen, a precursor or a large ligand, or was on Mo or a silicide.", "In all 26 whole reactions that were checked against tabulated enthalpies (of metal halides, carbonyls and RuO₄), all four methods put the way from the gaseous precursor to the film too far uphill, by a mean 1.6 to 1.9 eV a molecule (47% to 57% of the mean size). Their spread doesn't show this error, and how it's shared among the steps is unknown.", "That check is of clean faces. Among spectators only two values were checked, water's binding among O on Ru and CO's barrier to burning among O on Rh (with 0.44 of a layer, against the measured 0.5), and the mean absolute error was 0.18 eV (20% of the mean size) in rev-vdW-DF2, 0.33 (37%) in r²SCAN+rVV10, 0.18 (21%) in optB88-vdW and 0.27 (30%) in RPBE. These are too few for a pass.", "A lower arrangement may exist. A fragment that is no step's reactant has seldom had such a start.", "Of 161 random states and tops on covered faces, a search twice as long from another seed found one lower by over 0.1 eV for 29 (18%), by 1.12 eV at most, and only a higher one for 25. It found one for 1 of the 2 that had none.", "In 14 random cases with no spin in the narrower cells, VASP's r²SCAN+rVV10 gave the saddles' heights over their two ends within 0.008 eV of this program's on average (1.0% of their mean size), and 0.04 eV at worst."], "outcome": "The top is a saddle that was converged on DFT's forces, with a negative curvature along its mode. DFT relaxations from its two sides gave the structures before and after it. Those could stop at 0.05 eV/Å, so either may be a shelf and no true minimum. It's the highest point of a path of several stages, not all of which DFT followed.", "top_above_the_reactants_eV": {"covered": {"rev-vdW-DF2": 0.46, "r²SCAN+rVV10": 0.39, "optB88-vdW": 0.59, "RPBE": 0.94, "range": "0.55 eV, 92% of their mean size (0.20 eV without RPBE)"}, "clean": {"rev-vdW-DF2": 0.02, "r²SCAN+rVV10": 0.04, "optB88-vdW": 0.03, "RPBE": 0.0}}, "top_above_the_free_molecule_eV": {"covered": {"rev-vdW-DF2": -1.93, "r²SCAN+rVV10": -2.42, "optB88-vdW": -2.14, "RPBE": -0.55, "range": "1.87 eV, 106% of their mean size (0.49 eV without RPBE)", "signs": "agree"}, "clean": {"rev-vdW-DF2": -4.17, "r²SCAN+rVV10": -4.51, "optB88-vdW": -4.67, "RPBE": -2.59}}, "rise_of_the_top_from_the_clean_face_eV": {"rev-vdW-DF2": 2.24, "r²SCAN+rVV10": 2.09, "optB88-vdW": 2.53, "RPBE": 2.04, "range": "0.49 eV, 22% of their mean size (0.44 eV without RPBE)", "signs": "agree"}, "rates": {"about": "By transition-state theory, at kT/h over the highest in free energy of the top and the two sides, with no tunnelling, diffusion or count of equivalent paths. Where two fragments meet, a constant is per site, and is to be multiplied by both coverages. The adsorbate's atoms vibrate harmonically on a rigid slab, with imaginary modes and those under 50 cm⁻¹ raised to that, which understates the entropy of what is loosely bound. They leave out the layer's own vibrations and the entropy of its arrangements. The products apart have no energy here, so no rise to them is counted.", "°C": [200, 300, 400], "forward": {"rev-vdW-DF2_zero_point_change_to_the_top_eV": -0.01, "rev-vdW-DF2_prefactor_over_the_top_at_300_°C_per_s": "2.1e+12", "log10_rate_constant_per_s": {"rev-vdW-DF2": [7.5, 8.4, 9.0], "r²SCAN+rVV10": [8.3, 9.0, 9.5], "optB88-vdW": [6.1, 7.2, 8.0], "RPBE": [2.4, 4.2, 5.4], "range": [5.9, 4.8, 4.1], "range_without_RPBE": [2.2, 1.8, 1.5]}}, "from_the_gas": {"about": "Of an ideal gas that is trapped at every collision, and then either leaves or takes this step, on 15 sites a nm².", "collisions_per_site_and_s_at_10_Pa": [4600.0, 4200.0, 3900.0], "log10_chance_per_collision": {"rev-vdW-DF2": [0.0, 0.0, 0.0], "r²SCAN+rVV10": [0.0, 0.0, 0.0], "optB88-vdW": [0.0, 0.0, 0.0], "RPBE": [0.0, -0.1, -0.2], "range": [0.0, 0.1, 0.2], "range_without_RPBE": [0.0, 0.0, 0.0]}}}, "in_rev-vdW-DF2": {"apart": {"IrF6*": "F to 1 Ir (×3)"}, "along_the_path": {"before": {"eV_against_the_top_on_the_structures_mesh": -0.3, "parting_Ir1–F5_Å": 2.08, "bonded": "Ir to 1 Ir; F to 1 Ir (×3)"}, "top": {"eV_against_the_top_on_the_structures_mesh": 0.0, "parting_Ir1–F5_Å": 2.46, "bonded": "Ir to 2 Ir; F to 1 Ir (×2); F to 2 Ir"}, "after": {"eV_against_the_top_on_the_structures_mesh": -1.46, "parting_Ir1–F5_Å": 5.16, "bonded": "Ir to 2 Ir; F to 1 Ir (×3)"}}, "at_the_top": {"bonds_to_the_slab_Å": {"Ir1–Ir(l)": [2.65, 3.04], "F2–Ir(l)": [2.16], "F3–Ir(l)": [2.11], "F5–Ir(l)": [2.16, 2.21]}, "own_bonds_Å": {"Ir1–F2": 2.09, "Ir1–F3": 2.06, "Ir1–F4": 1.9, "Ir1–F6": 1.88, "Ir1–F7": 1.89}, "bader_charge_e": -1.38, "bader_charges_e": {"Ir1": 1.8, "F2": -0.59, "F3": -0.55, "F4": -0.52, "F5": -0.57, "F6": -0.45, "F7": -0.49}, "work_function_eV": {"the_layer_alone": 5.6, "with_it": 7.12}, "wavenumbers_cm-1": "82i 37 52 78 102 128 149 187 194 198 222 228 246 341 347 375 385 446 602 609 625", "structure_Å": "Ir1 0.00 0.00 4.78; F2 -1.92 0.17 3.97; F3 0.58 1.96 4.51; F4 -0.53 -1.77 5.20; F5 1.74 -1.39 3.73; F6 -0.96 0.78 6.18; F7 1.57 -0.09 5.82; Ir(l) 0.25 -1.52 2.16; Ir(l) 0.59 1.25 2.52; Ir(l) -2.00 1.28 2.12; Ir(l) 2.92 -1.45 1.86"}}, "notes": ["IrF6* is taken as it lands from the gas, with no full bond from its Ir to the slab. A form with one may be much lower, and may be the one in which it lands on another face."], "doubts": ["Some of these results are doubtful; see the notes after them."], "notes_on_the_results": {"doubts": ["IrF6* on the clean face moves an atom of the slab by 1.48 Å, so it doesn't simply lie on the face as that was cut.", "In rev-vdW-DF2 1 of 2 starts of IrF6* on the clean face didn't stay as they were. The lowest of those became IrF5* + F*, 1.64 eV below the given state, which may be short-lived.", "On PET-MAD 62 of 112 starts of IrF6* on the clean face broke up, so it may split as it lands. Its state is only the lowest that stayed whole.", "The clean face's top moves an atom of the slab by 1.42 Å, so it doesn't simply lie on the face as that was cut."]}, "run_times": ["a search for a fragment's layers with the learned potential PET-MAD (84 atoms): 1,103 s on 16 vCPUs (AMD EPYC).", "anneals by molecular dynamics, and relaxations with a learned potential, and not DFT (80 atoms): 140 s on one shared H100.", "relaxations with a learned potential, and not DFT (80 atoms): 1 s on one shared H100.", "rev-vdW-DF2 relaxation of a slab in our DFT code, 3 runs (80 atoms): 110 to 182 s each on 16 vCPUs (AMD EPYC, Intel Xeon).", "rev-vdW-DF2 single point on a slab in our DFT code, with a search for lower electronic states, 4 runs (80 to 87 atoms): 33 to 814 s each on 16 vCPUs (AMD EPYC, Intel Xeon).", "a search for a fragment's poses with the learned potential PET-MAD (87 atoms): 671 s on 16 vCPUs (Intel Xeon).", "a search for a step's saddles with the learned potential PET-MAD (87 atoms): 1,595 s on 16 vCPUs (AMD EPYC).", "rev-vdW-DF2 search for a saddle and its ends in our DFT code, with the learned potential PET-MAD choosing the steps (87 atoms): 2,516 s on 16 vCPUs (Intel Xeon).", "r²SCAN+rVV10 single point on a slab in our DFT code, with a search for lower electronic states, 2 runs (80 to 87 atoms): 196 to 501 s each on 16 vCPUs (Intel Xeon).", "optB88-vdW single point on a slab in our DFT code, with a search for lower electronic states, 2 runs (80 to 87 atoms): 54 to 67 s each on 16 vCPUs (AMD EPYC, Intel Xeon).", "RPBE single point on a slab in our DFT code, with a search for lower electronic states, 2 runs (80 to 87 atoms): 55 to 148 s each on 16 vCPUs (Intel Xeon).", "rev-vdW-DF2 force constants of an adsorbate by finite differences in our DFT code, 2 runs (87 atoms): 333 to 673 s each on 16 vCPUs (Intel Xeon)."]}